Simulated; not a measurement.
{"formula": "Ga0.5Fe0.5N", "space_group": "F-43m", "property": "random alloy", "of": {"alloy": "Ga1-xFexN", "x": 0.5}, "method": {"name": "r²SCAN on a special quasirandom cell of 64 atoms, at 0 K and without the entropy of mixing; the gap is HSE06's without spin–orbit coupling, from that cell's highest filled level to its lowest empty one", "program": "The DFT code, and icet 4.0 for the arrangement", "known_error": "In our tests on 44 magnetic insulators of 3d metals, HSE06 missed the measured gap, mostly an edge of absorption, by 0.7 eV on average, and was usually too wide."}, "notes": ["The gap is that of one small arrangement, whose outermost levels may lie on a few atoms, so it can differ in a larger cell.", "The cell's spins were started in the antiferromagnetic order that was found for FeN. No other start was tried, so a lower state may exist, and a real alloy's spins may be disordered. The mixing energy is taken from each end member's own lowest state, which for GaN has no moments.", "Without a U, r²SCAN's gap in a compound with moments on an open d shell can be several times too narrow, or missing.", "HSE06 can hold up the moments of an open d shell, and open a false gap in a compound that is really a metal, or make a real gap far too wide.", "r²SCAN can choose the wrong magnetic order for an end member, or give one to a crystal that really has none.", "The distances are means over each shared site's 4 nearest atoms."], "values": {"band_gap_eV": 2.35, "mixing_energy_meV_per_atom": 67.1, "interaction_parameter_eV_per_shared_site": 0.537, "formation_energy_eV_per_atom": -0.331, "net_spin_moment_μB_per_atom": 0.0, "mean_sizes_of_spin_moments_in_atomic_spheres_μB": {"Fe": 3.35, "N": 0.08}, "density_g_per_cm3": 5.62, "volume_Å3_per_atom": 11.34, "volume_above_vegards_law_percent": 1.6, "mean_nearest_neighbour_distances_Å": {"Ga–N": 1.94, "Fe–N": 1.95}}, "structure": {"cell": {"a": 4.493}, "sites": [[{"Ga": 0.5, "Fe": 0.5}, "4a", 0, 0, 0], ["N", "4c", 0.25, 0.25, 0.25]], "relaxed_in": "r²SCAN", "starting_structure": "one between the relaxed GaN and FeN, both begun in the structure of GaN, which is a calculated one from the Open Quantum Materials Database"}, "ground_state": {"method": "r²SCAN", "program": "dft", "energy_above_hull_meV_per_atom": 71}, "notes_on_the_results": {"notes": ["Among measured and predicted phases the hull is of FeN (F-43m) and GaN (P6_3mc), and lies 4 meV per atom below the end members in this structure, from which the mixing energy is taken.", "The search for the arrangement kept half of the Fe atoms on the sites of each direction of spin, as a random alloy has them on average.", "The structure is the supercell's average, in GaN's symmetry, and the atoms lie up to 0.07 Å from its sites. A learned potential took the relaxation's first steps, and DFT finished it.", "The formation energy is relative to α-Ga, ferromagnetic bcc Fe and N₂ molecules."]}, "run_times": {"this_property": ["r²SCAN single point, 40 runs: from 3 s (2 atoms, 7×7×7 k-mesh, spin-polarised) to 26 s (8 atoms, 1,024 k-points, spin-polarised, light settings) on 4 vCPUs, summing to 7.5 min.", "r²SCAN single point, 4 runs (spin-polarised): from 6 s (8 atoms, 864 k-points, light settings) to 2.6 min (64 atoms, 54 k-points) on 16 vCPUs, summing to 3.1 min.", "r²SCAN relaxation, 13 runs: from 4 s (2 atoms, 7×7×7 k-mesh, 2 steps) to 24 s (2 atoms, 21×21×21 k-mesh, spin-polarised, 6 steps) on 4 vCPUs, summing to 3.0 min.", "r²SCAN relaxation, 6 runs (spin-polarised): from 7 s (8 atoms, 600 k-points, 4 steps) to 5.3 min (64 atoms, 36 k-points, 6 steps) on 16 vCPUs, summing to 6.5 min.", "r²SCAN single point with band energies, 2 runs (2 atoms, 7×7×7 k-mesh): 3 s (bands at 96 k-points) and 3 s (bands at 2 k-points) on 4 vCPUs (AMD EPYC 9R45).", "r²SCAN single point with band energies, 6 runs (spin-polarised): from 14 s (8 atoms, 3,456 k-points, bands at 11 k-points) to 14 min (64 atoms, 54 k-points, bands at 101 k-points) on 16 vCPUs, summing to 28 min.", "The learned potential PET-OMat, first guess at the structure, which DFT may not use (2 atoms): 10 s on 4 vCPUs (AMD EPYC).", "The learned potential PET-OMat, relaxations of the shaken end members, with the choice of their supercell (64 atoms): 20 s on 4 vCPUs (AMD EPYC).", "icet and the learned potential PET-OMat, search for a special quasirandom structure, and its relaxation to start DFT from, 2 runs (64 atoms): 24 to 48 s each on 4 vCPUs (AMD EPYC).", "HSE06 single point with band energies (64 atoms, 8 k-points, bands at 3 k-points, spin-polarised): 5.5 min on 32 vCPUs (Intel Xeon).", "Together these used 14 vCPU-hours.", "Its runs, timed or not, include those on its pure end members."]}}